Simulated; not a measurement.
{"material": "amorphous Al₆₅Si₂₂B₁₃ oxynitride with 5% N", "family": "silicate glasses and oxynitrides", "design": {"base": "Al", "second": "B", "second_percent": 13, "third": "Si", "third_percent": 22, "fourth": null, "fourth_percent": 0, "nitrogen": 5}, "nominal_atomic_percent": {"Al": 25.28, "B": 5.06, "N": 3.06, "O": 58.05, "Si": 8.56}, "method": "The learned potential PET-MAD-S 1.6 cooled 6 melts of about 102 atoms (starting temperature 3700 to 4400 K) at 100 to 120 K/ps, with its pressure corrected to DFT's, to 45% of their starting temperature, and then to 300 K in a few ps. r²SCAN+rVV10 then relaxed each glass's atoms and volume at 0 K. Springs kept the hot anions from pairing. So fast a quench leaves more disorder than a real glass has, and the composition may really crystallise or unmix. VASP then calculated the cells in r²SCAN+rVV10 at one k-point, without spin. A cell counts as relaxed if no force is over 0.15 eV/Å. A learned potential proposes how the ions follow a strain or a field, and directions in which it slides are pinned. That can leave one cell's modulus a fifth too high. The moduli are Voigt's averages, an upper bound. Neighbours are counted within 1.32 times the cation's usual distance to its three nearest anions, and their means are over the cations. The mean bond length averages each kind of bond's median. The formation energy is from the elements' crystals and molecules, whose runs had their own cutoff and k-meshes, with no correction. The electrons' responses are plain r²SCAN's. The spectrum is of independent electrons on a finer mesh, with the empty bands raised by HSE06's shift. Tauc's line is fitted where α is 30,000 to 200,000 per cm, and no gap is given where it ends well below the cells' lowest transitions. The index is at 633 nm, from ε∞ in a finite field, with that spectrum's dispersion.", "check_against_measurements": {"summary": "Against measurements on dense films and bulk glasses of oxides and oxynitrides, this method's mean error, and its root-mean-square error in a change, were: density 1% low and 5% (45 cases); Young's modulus 18% low and 21% (29 cases); index 1% high and 3% (34 cases); dielectric constant κ 3% low and 37% (76 cases); Tauc gap 13% low and 23% (31 cases, and 1 with no value). Over amorphous materials of all sorts, they were 1% high and 2% for 50 bond lengths, and 1% high and 13% for 53 coordination numbers. No formation energy or thermal conductivity was compared.", "properties": {"density": {"bar": "met", "least_change_taken_as_resolved": "12%"}, "Young's modulus": {"bar": "missed, with an error in a change of 21% (23% among films), against a bar of 11% and 64% for predicting no change", "least_change_taken_as_resolved": "26%"}, "refractive index": {"bar": "missed, with an error in a change of 4.1% among films, against a bar of 3.5% and 19% for predicting no change", "least_change_taken_as_resolved": "7%"}, "dielectric constant κ": {"bar": "missed, with an error in a change of 37% (45% among films), against a bar of 15% and 90% for predicting no change", "least_change_taken_as_resolved": "45%"}, "Tauc gap": {"bar": "missed, with an error in a change of 23%, against a bar of 9% and 39% for predicting no change", "least_change_taken_as_resolved": "26%"}, "mean bond length": {"bar": "missed, with an error in a change of 2.7% among films, against a bar of 2% and 22% for predicting no change", "least_change_taken_as_resolved": "4%"}, "mean coordination number": {"bar": "missed, with an error in a change of 13% (15% among films), against a bar of 10% and 69% for predicting no change", "least_change_taken_as_resolved": "17%"}}}, "density_g_per_cm3": {"mean": 2.831, "standard_error": 0.042, "cells": 6}, "youngs_modulus_gpa": {"mean": 119.715, "standard_error": 7.939, "cells": 6}, "refractive_index": {"mean": 1.624, "standard_error": 0.008, "cells": 4}, "static_dielectric_constant": {"mean": 6.738, "standard_error": 0.03, "cells": 4}, "tauc_gap_ev": {"mean": 5.977, "standard_error": 0.039, "cells": 4}, "mean_coordination": {"mean": 4.203, "standard_error": 0.04, "cells": 6}, "mean_bond_length_angstrom": {"mean": 1.735, "standard_error": 0.004, "cells": 6}, "formation_energy_ev_per_atom": {"mean": -2.935, "standard_error": 0.012, "cells": 6}, "reuss_lower_bound_on_youngs_modulus_gpa": 109.587, "neighbours": {"Al": {"N": {"number": 0.273, "median_distance_angstrom": 1.88}, "O": {"number": 4.221, "median_distance_angstrom": 1.808}}, "B": {"N": {"number": 0.194, "median_distance_angstrom": 1.447}, "O": {"number": 2.839, "median_distance_angstrom": 1.381}}, "N": {"Al": {"number": 2.211, "median_distance_angstrom": 1.88}, "B": {"number": 0.316, "median_distance_angstrom": 1.447}, "Si": {"number": 0.947, "median_distance_angstrom": 1.711}}, "O": {"Al": {"number": 1.841, "median_distance_angstrom": 1.808}, "B": {"number": 0.249, "median_distance_angstrom": 1.381}, "Si": {"number": 0.544, "median_distance_angstrom": 1.632}}, "Si": {"N": {"number": 0.346, "median_distance_angstrom": 1.711}, "O": {"number": 3.692, "median_distance_angstrom": 1.632}}}, "spectrum": {"note": "Near and below the gap it includes the defect states that so fast a quench leaves.", "photon_energy_ev": [5.0, 5.5, 6.0, 6.5, 7.0, 7.5, 8.0, 8.5, 9.0], "epsilon_2": [0.003, 0.012, 0.034, 0.082, 0.192, 0.367, 0.563, 0.785, 1.068]}, "notes_on_the_results": {"remarks": ["HSE06's highest filled and lowest empty levels at Γ, which may be a defect's, lie 4.85, 5.52, 4.76, 5.27 eV apart in the cells. It puts the six levels on each side of the gap 1.10 eV further apart, on average, than r²SCAN does.", "Tauc's line is fitted to the cells' mean r²SCAN spectrum of independent electrons, raised by that much, where α is 30,000 to 200,000 cm⁻¹. α first reaches 10,000 cm⁻¹ at 6.25 eV and 100,000 cm⁻¹ at 7.80 eV.", "The cells' own indices are 1.629, 1.599, 1.632, 1.636, and those cells' mean density is 2.792 g/cm³."]}, "run_times": ["melt and quench on the learned potential PET-MAD-S 1.6 (with VASP's single points, to correct its pressure), 6 runs (100 to 103 atoms): 5,760 to 5,986 s each on 4 vCPUs (AMD EPYC).", "r²SCAN+rVV10 relaxation in VASP, 6 runs (100 to 103 atoms): 200 to 579 s each on 16 vCPUs (AMD EPYC, Intel Xeon).", "r²SCAN response to a field in VASP, 4 runs (100 to 103 atoms): 653 to 1,139 s each on 16 vCPUs (AMD EPYC).", "r²SCAN+rVV10 force constants in VASP, 4 runs (100 to 103 atoms): 442 to 637 s each on 16 vCPUs (AMD EPYC).", "r²SCAN+rVV10 elastic constants in VASP, 6 runs (100 to 103 atoms): 553 to 1,034 s each on 16 vCPUs (AMD EPYC, Intel Xeon).", "HSE06 levels in VASP, 4 runs (100 to 103 atoms): 112 to 121 s each on 16 vCPUs (AMD EPYC, Intel Xeon).", "r²SCAN optical spectrum in VASP, 4 runs (100 to 103 atoms): 428 to 472 s each on 16 vCPUs (AMD EPYC, Intel Xeon)."]}